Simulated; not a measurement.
{"formula": "Pd3BiP", "space_group": "Pnma", "property": "Bader charges", "method": {"name": "r²SCAN, with Bader's analysis of the density", "program": "our DFT code", "known_error": "In our tests on over 100 crystals, our DFT code's and VASP's mean charges of an element differed by 0.01 e in the median, and by about 0.3 e at most, in perchlorates, where our DFT code's match a calculation with all the electrons."}, "notes": ["Sites are numbered by element in the order of the structure's list, and are given only where an element's atoms differ by 0.05 e or more.", "A Bader charge is not an oxidation state: in a salt it's usually smaller, and in an alloy it also counts how the atoms share the space.", "Our own script averages the atoms' charges, and gives any maximum of the density on a bond between two like atoms of a non-metal or metalloid to those atoms.", "Electrons between the atoms, as in an electride, count as an atom's unless the density has a maximum there.", "The values leave out spin–orbit coupling."], "structure": {"cell": {"a": 8.685, "b": 3.794, "c": 10.635}, "sites": [["Pd", "4c", 0.0628, 0.25, 0.1995], ["Pd", "4c", 0.193, 0.25, 0.7754], ["Pd", "4c", 0.4062, 0.25, 0.0611], ["Bi", "4c", 0.3389, 0.25, 0.4981], ["P", "4c", 0.4529, 0.25, 0.8395]], "relaxed_in": "r²SCAN", "starting_structure": "a calculated one from the Alexandria database"}, "values": {"mean_charges_e": {"Pd": -0.13, "Bi": 0.45, "P": -0.07}, "charges_of_unlike_sites_e": {"Pd1": -0.19, "Pd2": -0.13, "Pd3": -0.07}, "mean_basin_volumes_Å3": {"Pd": 17.0, "Bi": 23.0, "P": 13.7}}, "ground_state": {"method": "r²SCAN", "program": "our DFT code", "energy_above_hull_meV_per_atom": 63, "magnetic_order": "none"}, "run_times": {"this_property": ["Our DFT code, r²SCAN single point with Bader charges (20 atoms, 264 k-points): 63 s on 16 vCPUs (Intel Xeon)."]}}